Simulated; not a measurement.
{"formula": "BaO2", "space_group": "I4/mmm", "property": "the electronic and static permittivities, Born charges and optical vibrations at Γ", "method": {"name": "the dielectric response, starting from the crystal as relaxed in revPBE", "program": "our DFT code", "run_in": "revPBE", "as_run": ["Our DFT code calculated the response to a field and the vibrations at Γ by perturbation theory in revPBE, for the relaxed crystal."], "by_quantity": ["birefringence: revPBE, of the electrons alone, at long wavelengths; in size", "refractive index: revPBE, of the electrons alone, at long wavelengths"], "in_general": "Perturbation theory gives the electronic permittivity and, except in most magnets, the Born charges. Where it can't take the ground state's functional, another stands in. Harmonic vibrations give the ions' part. Against measurements, r²SCAN's electronic permittivity was typically 5% off (HSE06's 2%), at worst 31% high or 66% low, and the top frequency 3%. Across 120 crystals, r²SCAN's static permittivity was typically 4% off below 20, and 21% above. Our DFT code gives the electrons' response and force constants. A repeat uses VASP. Our own scripts take slopes where runs give only forces or Berry phases, impose symmetry and sum rules, find the modes, and apply Gonze and Lee's formulas."}, "notes": ["Our DFT code calculated the response to a field and the vibrations at Γ by perturbation theory in revPBE, for the relaxed crystal."], "values": {"electronic_permittivity": 3.44, "static_permittivity": 23.1, "refractive_index": 1.856, "birefringence": 0.023, "lowest_optical_vibration_at_Γ_in_cm⁻¹": 110, "highest_vibration_at_Γ_without_the_longitudinal_shift_in_cm⁻¹": 856, "highest_vibration_at_Γ_with_the_longitudinal_shift_in_cm⁻¹": 856}, "structure": {"cell": {"a": 3.866, "c": 7.07}, "sites": [["Ba", "2a", 0, 0, 0], ["O", "4e", 0, 0, 0.3937]], "relaxed_in": "revPBE", "starting_structure": "a measured one from the Crystallography Open Database"}, "notes_on_the_results": {"notes": ["Electronic permittivity ε∞, with the ions held: 3.42 in the plane of a and b and 3.50 along c, with a mean of 3.44. Well below the gap and above the vibrations, the mean gives a refractive index of 1.856, and the birefringence is 0.023, with the higher index for a field along c.", "Born charges in e, as means over directions: Ba +2.86, O −1.43.", "Static permittivity, with the ions free and the cell held: 22.9 in the plane of a and b and 23.5 along c, with a mean of 23.1. Of the 19.6 that the ions add to the mean, 13.0 comes from the vibration at 126 cm⁻¹ (kinetic energy 81% O and 19% Ba) and 6.66 from that at 115 cm⁻¹ (81% O and 19% Ba). The polar vibrations' mean frequency, weighted by what each adds and taken over inverse squares, is 122 cm⁻¹.", "Optical vibrations at Γ, without the longitudinal shift, in cm⁻¹: 110 (×2), 115*, 126* (×2), 856. Those marked * are infrared-active. The lowest one's kinetic energy is 100% O, and the highest one's 100% O. With the field that a long polar wave brings, the polar vibrations reach 327 cm⁻¹ at most, so the highest frequency is still the 856 of one that isn't polar."]}, "run_times": {"this_calculation": ["Our DFT code, revPBE DFPT Γ-point phonons, permittivity and Born charges with their ground state (3 atoms, 245 k-points): 17 s on 4 vCPUs (Intel Xeon)."]}}